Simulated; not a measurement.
{"material": "amorphous SiO₂/largely crystalline HfO₂ with an oxide layer of 75% Ta and 25% B", "family": "dipole layers between amorphous silica and largely crystalline hafnia", "design": {"dopant": "Ta", "codopant": "B", "share": 25}, "added_cations_1e14_per_cm2": {"B": 1.81, "Ta": 5.44}, "method": "Learned potentials made this structure. NEP89 quenched the two films, and PET-MAD relaxed them, and then, with every mass set to 25 u, melted the middle of the stack at 5000 K, held it at 3200 K for 4.5 ps, cooled it to 1400 K in 9 ps and then to 100 K, and relaxed it. r²SCAN at 500 eV (PAW, Γ point, dipole correction) then relaxed it for up to 12 steps, towards 0.12 eV/Å. Atoms tagged 0 stayed where the potentials put them, and those tagged 2 moved as one body. The undoped stacks' and crystalline oxides' values were calculated beforehand in the DFT code, with the same PAW files. A threshold shift is the vacuum step of a blank, which is the same stack with a layer of HfO₂, less this stack's.", "check_against_measurements": "This method missed its check: for six elements, differences between mean shifts were 0.32 V off, where 0.25 was allowed and predicting no change gives 0.44. That supports a large change's direction, and not its size. The other quantities are unchecked.", "limits": "There is no silicon channel, gate metal or fixed charge, and the layer was put at the interface by hand. The potentials have no explicit long-range electrostatics. PET-MAD's energies favour large dipoles more than r²SCAN's do, so it probably exaggerates differences between layers. The slab's free faces can set its gap. The melt's height is fixed by an assumed volume for each oxide, which the added thickness mostly repeats.", "note": "This is one small glass. Its step scatters from glass to glass by 0.6 to 1.2 V, depending on the layer, so only the mean of many is a prediction. A state's shares are as the DFT code divides it among the atoms, and another division would give other shares.", "zero_of_the_shifts": "The blank only adds HfO₂ to HfO₂, which should shift nothing, yet its vacuum step lies 0.26 ± 0.05 V from that of the stack with no layer, for an unknown cause. So the zero of these shifts is unsure by about that much, and those from the blank were mostly more negative than the measured ones. This layer's mean shift is negative from the blank and positive from the stack with no layer, so the calculation doesn't show which way it moves a threshold.", "threshold_shift_of_all_cells_V": {"mean": -0.189, "standard_error": 0.071, "cells": 127, "mean_from_the_stack_with_no_layer": 0.075}, "r2SCAN": {"vacuum_step_hafnia_less_silica_eV": -1.251, "slab_gap_eV": 3.836, "highest_filled_state_shares": {"Si": 0.0, "O": 0.95, "Hf": 0.03, "Ta": 0.02, "B": 0.0}, "lowest_empty_state_shares": {"Si": 0.0, "O": 0.35, "Hf": 0.1, "Ta": 0.54, "B": 0.0}, "threshold_shift_V": -0.289, "largest_force_left_eV_per_angstrom": 0.145, "dopants": {"B": {"effective_coordination_number": 2.47, "oxygen_bond_angstrom": 1.31, "share_of_its_oxygens_on_Si": 0.0, "share_of_its_oxygens_on_Hf": 1.0}, "Ta": {"effective_coordination_number": 4.93, "oxygen_bond_angstrom": 1.938, "share_of_its_oxygens_on_Si": 0.04, "share_of_its_oxygens_on_Hf": 0.76}}, "Si_O_Si_bridges": 47, "oxygens_on_one_Si": 2, "O_O_bonds": 0}, "structure_from_the_learned_potentials": {"cell_angstrom": [10.5, 10.5, 30.0], "elements": "Si O Si O O O O Si Si Si O Si Si O O O O O Si O O O Si Si O O Si O O Si Si O Si O O O O O Si O O Si O O O O O Si Si O O O O Si Si O O O O O O Si Si O O O O Si O Si O O O Hf Hf O Hf Hf O Hf Hf O O O O O O O O O Hf Hf Hf O O O O O O O Hf Hf Hf Hf O O O O Hf O O O Hf O O Hf O O O O O Hf O O O O O Hf O O O O Hf O Hf Hf Hf Hf O O O O O Hf O Ta O O O B O O Ta Ta O O Ta O O Ta Ta O O O O O O O O B", "tags": "11111001000011011001110101010110000100111000010100101100000111001011101122211121121121111122211112121112121211111212221211212212111211111211122111111111111111111111111111", "positions_angstrom": [[6.342, 6.956, 9.707], [0.556, 0.865, 12.348], [1.711, 4.33, 10.719], [3.328, 1.144, 12.24], [7.211, 0.373, 9.962], [4.228, 0.771, 6.144], [3.615, 0.023, 8.498], [9.991, 6.112, 10.188], [8.544, 1.323, 6.26], [1.654, 8.799, 6.764], [7.317, 7.693, 6.241], [6.32, 3.353, 6.296], [8.409, 3.625, 10.889], [7.207, 3.008, 10.054], [10.498, 6.438, 8.685], [6.899, 6.496, 11.169], [8.878, 4.945, 10.138], [3.289, 8.769, 6.595], [4.272, 9.977, 7.113], [6.46, 8.542, 9.656], [9.65, 2.586, 10.901], [9.255, 0.962, 15.939], [1.027, 1.058, 5.975], [5.799, 2.951, 9.317], [3.034, 5.487, 8.161], [4.761, 1.974, 10.093], [7.544, 6.204, 6.884], [9.356, 7.374, 10.959], [8.376, 9.32, 8.124], [4.785, 1.18, 11.522], [7.306, 2.286, 13.1], [3.107, 3.1, 7.27], [0.102, 6.146, 7.105], [7.594, 2.522, 5.711], [7.888, 10.376, 5.844], [8.414, 1.128, 12.684], [9.104, 5.886, 6.577], [1.35, 9.315, 8.306], [1.878, 1.487, 11.633], [9.626, 0.114, 10.257], [0.672, 5.494, 11.104], [2.081, 4.222, 7.805], [1.308, 1.248, 7.581], [0.946, 4.78, 6.798], [2.177, 1.953, 5.197], [1.742, 3.102, 11.75], [8.712, 1.345, 7.904], [6.608, 9.622, 10.814], [7.343, 9.203, 6.844], [6.665, 4.953, 6.303], [5.887, 1.913, 12.415], [1.139, 9.95, 5.717], [5.198, 10.124, 11.394], [3.986, 5.461, 9.466], [8.544, 0.18, 9.028], [5.803, 9.532, 7.236], [6.145, 2.661, 7.774], [0.892, 7.412, 6.456], [7.179, 6.339, 8.462], [7.884, 3.691, 12.437], [1.43, 3.758, 9.221], [9.636, 1.104, 11.583], [2.012, 0.276, 8.692], [4.918, 3.121, 5.459], [3.156, 5.057, 10.788], [10.025, 1.533, 5.615], [1.821, 0.917, 10.128], [8.055, 7.376, 11.964], [5.188, 4.424, 9.308], [3.613, 2.255, 5.97], [4.73, 6.854, 9.608], [7.515, 8.928, 11.985], [2.065, 9.557, 22.954], [9.071, 7.885, 24.084], [0.332, 5.449, 22.476], [9.776, 8.528, 15.768], [9.051, 2.552, 21.73], [7.532, 4.928, 18.564], [9.081, 4.459, 22.982], [4.115, 4.78, 18.388], [5.492, 7.426, 20.304], [7.322, 6.64, 24.212], [0.572, 9.922, 17.968], [7.28, 0.971, 21.648], [5.569, 1.493, 23.659], [8.874, 3.855, 19.738], [7.191, 8.686, 20.704], [6.509, 5.271, 14.468], [9.191, 3.795, 15.041], [8.518, 9.052, 18.629], [3.812, 0.158, 23.491], [7.313, 0.157, 23.503], [5.569, 7.894, 24.078], [4.659, 1.91, 15.99], [3.819, 3.519, 21.462], [7.887, 5.828, 16.655], [1.989, 10.082, 20.238], [3.824, 9.08, 24.794], [1.849, 2.011, 19.9], [9.072, 1.489, 23.674], [0.13, 4.719, 19.276], [1.583, 5.104, 16.281], [3.924, 10.453, 19.906], [3.832, 5.452, 22.474], [2.501, 8.027, 18.598], [2.071, 1.493, 23.656], [5.906, 3.819, 19.362], [2.06, 6.986, 22.278], [8.576, 9.762, 16.764], [3.822, 1.019, 21.655], [7.944, 3.013, 17.534], [5.439, 9.15, 18.81], [2.077, 2.57, 21.872], [5.582, 4.466, 22.971], [0.165, 1.945, 18.055], [0.311, 0.155, 23.502], [5.562, 6.986, 22.272], [3.821, 6.638, 24.215], [5.824, 4.149, 17.036], [0.317, 9.075, 24.803], [5.61, 1.214, 19.754], [7.389, 10.491, 19.744], [7.311, 9.078, 24.803], [3.936, 3.829, 13.614], [2.081, 4.463, 22.973], [0.322, 6.634, 24.221], [7.298, 3.465, 21.676], [7.337, 5.45, 22.474], [0.373, 3.684, 21.254], [3.938, 8.668, 20.831], [4.05, 5.929, 20.37], [5.571, 9.558, 22.942], [5.911, 2.261, 17.926], [0.505, 6.266, 20.558], [5.379, 3.843, 15.108], [8.956, 7.64, 20.222], [5.56, 2.554, 21.862], [2.068, 7.889, 24.083], [1.396, 7.502, 16.21], [7.191, 6.072, 20.434], [0.336, 1.123, 21.688], [9.074, 6.982, 22.276], [9.065, 9.553, 22.957], [1.848, 8.058, 20.499], [6.9, 8.762, 16.16], [8.356, 5.498, 14.918], [5.589, 6.548, 18.239], [3.249, 0.184, 18.0], [2.184, 0.148, 15.815], [0.077, 7.461, 15.714], [10.272, 6.209, 15.315], [9.107, 1.055, 19.958], [5.502, 8.185, 17.2], [0.5, 0.712, 19.576], [3.797, 2.753, 18.184], [10.485, 8.867, 20.475], [9.538, 2.668, 16.647], [9.227, 6.224, 18.824], [3.631, 5.065, 16.347], [2.062, 9.15, 17.101], [2.934, 1.69, 16.671], [7.115, 0.571, 17.761], [6.857, 2.546, 14.616], [3.948, 8.511, 16.352], [1.841, 5.107, 14.137], [2.063, 5.044, 18.379], [8.42, 6.779, 13.406], [10.394, 4.409, 17.268], [1.772, 3.022, 16.035], [2.854, 4.456, 13.787]]}, "structure_after_r2SCAN": {"cell_angstrom": [10.5, 10.5, 30.0], "elements": "Si O Si O O O O Si Si Si O Si Si O O O O O Si O O O Si Si O O Si O O Si Si O Si O O O O O Si O O Si O O O O O Si Si O O O O Si Si O O O O O O Si Si O O O O Si O Si O O O Hf Hf O Hf Hf O Hf Hf O O O O O O O O O Hf Hf Hf O O O O O O O Hf Hf Hf Hf O O O O Hf O O O Hf O O Hf O O O O O Hf O O O O O Hf O O O O Hf O Hf Hf Hf Hf O O O O O Hf O Ta O O O B O O Ta Ta O O Ta O O Ta Ta O O O O O O O O B", "tags": "11111001000011011001110101010110000100111000010100101100000111001011101122211121121121111122211112121112121211111212221211212212111211111211122111111111111111111111111111", "positions_angstrom": [[6.359, 6.977, 9.713], [0.582, 0.883, 12.332], [1.699, 4.344, 10.719], [3.354, 1.186, 12.262], [7.207, 0.396, 9.939], [4.228, 0.771, 6.144], [3.615, 0.023, 8.498], [9.995, 6.127, 10.176], [8.544, 1.323, 6.26], [1.654, 8.799, 6.764], [7.317, 7.693, 6.241], [6.32, 3.353, 6.296], [8.443, 3.628, 10.843], [7.229, 3.016, 10.031], [10.498, 6.438, 8.685], [6.95, 6.555, 11.177], [8.879, 4.968, 10.114], [3.289, 8.769, 6.595], [4.272, 9.977, 7.113], [6.441, 8.566, 9.661], [9.684, 2.589, 10.839], [9.591, 1.138, 15.779], [1.027, 1.058, 5.975], [5.811, 2.956, 9.32], [3.034, 5.487, 8.161], [4.796, 1.983, 10.13], [7.544, 6.204, 6.884], [9.386, 7.443, 10.862], [8.376, 9.32, 8.124], [4.822, 1.218, 11.573], [7.376, 2.332, 13.093], [3.107, 3.1, 7.27], [0.102, 6.146, 7.105], [7.594, 2.522, 5.711], [7.888, 10.376, 5.844], [8.452, 1.158, 12.645], [9.104, 5.886, 6.577], [1.35, 9.315, 8.306], [1.908, 1.51, 11.633], [9.634, 0.111, 10.245], [0.646, 5.492, 11.119], [2.081, 4.222, 7.805], [1.308, 1.248, 7.581], [0.946, 4.78, 6.798], [2.177, 1.953, 5.197], [1.763, 3.122, 11.747], [8.712, 1.345, 7.904], [6.611, 9.656, 10.806], [7.343, 9.203, 6.844], [6.665, 4.953, 6.303], [5.921, 1.948, 12.481], [1.139, 9.95, 5.717], [5.23, 10.16, 11.44], [3.989, 5.469, 9.464], [8.544, 0.18, 9.028], [5.803, 9.532, 7.236], [6.145, 2.661, 7.774], [0.892, 7.412, 6.456], [7.179, 6.339, 8.462], [7.944, 3.717, 12.39], [1.429, 3.769, 9.221], [9.673, 1.121, 11.55], [2.012, 0.276, 8.692], [4.918, 3.121, 5.459], [3.129, 5.103, 10.778], [10.025, 1.533, 5.615], [1.848, 0.932, 10.127], [8.127, 7.462, 11.906], [5.175, 4.417, 9.321], [3.613, 2.255, 5.97], [4.749, 6.85, 9.626], [7.564, 8.995, 11.955], [2.473, 9.827, 22.709], [9.479, 8.156, 23.839], [0.74, 5.719, 22.231], [10.085, 8.704, 15.53], [9.47, 2.84, 21.525], [7.92, 5.056, 18.4], [9.488, 4.73, 22.736], [4.498, 4.996, 18.226], [5.889, 7.681, 20.054], [7.729, 6.911, 23.967], [0.951, 10.057, 17.768], [7.782, 1.225, 21.368], [5.977, 1.764, 23.413], [9.324, 4.034, 19.536], [7.587, 8.93, 20.459], [6.824, 5.389, 14.387], [9.521, 3.918, 14.859], [8.878, 9.225, 18.36], [4.22, 0.428, 23.246], [7.721, 0.428, 23.258], [5.976, 8.164, 23.832], [4.84, 2.188, 15.906], [4.215, 3.788, 21.225], [8.238, 5.996, 16.525], [2.39, 10.353, 20.062], [4.231, 9.35, 24.549], [2.155, 2.33, 19.681], [9.479, 1.76, 23.429], [0.558, 4.974, 19.065], [1.955, 5.372, 16.058], [4.325, 10.671, 19.671], [4.239, 5.723, 22.229], [2.926, 8.288, 18.389], [2.478, 1.764, 23.411], [6.274, 3.988, 19.217], [2.468, 7.257, 22.032], [8.87, 9.922, 16.508], [4.205, 1.288, 21.4], [8.358, 3.147, 17.377], [5.797, 9.358, 18.553], [2.484, 2.833, 21.64], [5.99, 4.736, 22.726], [0.96, 2.058, 17.556], [0.718, 0.426, 23.256], [5.97, 7.256, 22.027], [4.229, 6.909, 23.97], [6.198, 4.335, 16.908], [0.725, 9.346, 24.558], [6.015, 1.422, 19.542], [7.803, 10.722, 19.482], [7.718, 9.349, 24.558], [4.302, 4.244, 13.344], [2.488, 4.734, 22.728], [0.73, 6.905, 23.976], [7.71, 3.729, 21.469], [7.744, 5.72, 22.229], [0.786, 3.97, 21.054], [4.342, 8.912, 20.627], [4.44, 6.178, 20.144], [5.978, 9.829, 22.697], [6.205, 2.422, 17.668], [0.914, 6.544, 20.322], [5.56, 4.064, 15.002], [9.361, 7.874, 19.958], [5.966, 2.829, 21.555], [2.475, 8.159, 23.838], [1.719, 7.729, 16.0], [7.589, 6.301, 20.192], [0.674, 1.371, 21.428], [9.482, 7.253, 22.031], [9.473, 9.823, 22.712], [2.242, 8.325, 20.27], [7.216, 8.901, 15.899], [8.659, 5.628, 14.793], [5.922, 6.764, 18.019], [3.581, 0.413, 17.813], [2.482, 0.433, 15.649], [0.398, 7.646, 15.51], [10.595, 6.374, 15.156], [9.555, 1.258, 19.49], [5.816, 8.372, 16.949], [0.936, 0.922, 19.296], [4.101, 3.006, 18.066], [10.866, 9.122, 20.234], [9.928, 2.849, 16.43], [9.63, 6.403, 18.61], [4.034, 5.288, 16.145], [2.449, 9.374, 16.857], [3.046, 2.005, 16.573], [7.413, 0.737, 17.497], [7.041, 2.664, 14.618], [4.279, 8.755, 16.081], [2.298, 5.633, 13.919], [2.44, 5.339, 18.141], [8.637, 6.923, 13.322], [10.804, 4.553, 17.078], [2.147, 3.365, 15.621], [3.268, 4.947, 13.521]]}, "run_times": ["melt and quench of 2 cells with the learned potential PET-MAD, 64 runs (170 atoms): 2,229 to 7,857 s each on 4 vCPUs (AMD EPYC, Intel Xeon).", "r²SCAN relaxation, 128 runs (170 atoms): 117 to 1,176 s each on 16 vCPUs (AMD EPYC, Intel Xeon).", "HSE06 single point, 4 runs (170 atoms): 427 to 1,407 s each on 16 vCPUs (AMD EPYC, Intel Xeon)."]}